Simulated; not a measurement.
{"formula": "ScGeNbO6", "space_group": "P4_2nm", "property": "effective masses", "method": {"name": "r²SCAN without spin–orbit coupling or phonons, as the bare bands' conductivity masses, averaged over each edge's carriers at 300 K", "program": "The DFT code and BoltzTraP2 26.3.1", "known_error": "In our tests against HSE06 with spin–orbit coupling, r²SCAN's mean masses were 8% off for the electrons of 12 semiconductors and 13% off for the holes of nine, which were mostly too light."}, "notes": ["A carrier's mass is the harmonic mean over directions.", "The distance to the next band is the least at one k-point, among the states within 0.1 eV of the edge.", "The remaining notes are on the crystal's structure and ground state.", "The gap in r²SCAN is typically 20 to 30% too narrow, by our tests."], "values": {"electron_mass_mₑ": 1.4, "electron_masses_by_direction_mₑ": {"in the ab plane": 3.2, "along c": 0.67}, "electron_density_of_states_mass_mₑ": 1.7, "effective_density_of_conduction_states_at_300_K_per_cm3": 5.7e+19, "conduction_bottom_at": "Γ", "distance_to_the_next_conduction_band_eV": 0.81, "hole_mass_mₑ": 1.9, "hole_masses_by_direction_mₑ": {"in the ab plane": 1.8, "along c": 2.3}, "hole_density_of_states_mass_mₑ": 1.9, "effective_density_of_valence_states_at_300_K_per_cm3": 6.7e+19, "valence_top_at": "Γ", "distance_to_the_next_valence_band_eV": 0.28}, "structure": {"cell": {"a": 4.654, "c": 9.133}, "sites": [["Sc", "2a", 0, 0, 0], ["Ge", "2a", 0, 0, 0.3301], ["Nb", "2a", 0, 0, 0.6676], ["O", "4c", 0.1835, 0.1835, 0.4888], ["O", "4c", 0.1957, 0.1957, 0.1779], ["O", "4c", 0.2078, 0.2078, 0.8186]], "relaxed_in": "r²SCAN", "starting_structure": "a calculated one from the Alexandria database"}, "ground_state": {"method": "r²SCAN", "program": "dft", "energy_above_hull_meV_per_atom": 64, "magnetic_order": "none"}, "run_times": {"this_property": ["r²SCAN single point with band energies, 3 runs (18 atoms, 75 k-points): from 9 s (bands at 1 k-point) to 19 s (bands at 40 k-points) on 4 vCPUs (AMD EPYC), summing to 40 s.", "r²SCAN single point with band energies, 4 runs (18 atoms, 75 k-points): from 16 s (bands at 138 k-points) to 22 s (bands at 320 k-points) on 16 vCPUs (AMD EPYC), summing to 77 s.", "BoltzTraP2, band interpolation and Boltzmann transport (18 atoms, 4 bands, 347 irreducible k-points): 11 s on 4 vCPUs (Intel Xeon).", "Together these used 24 vCPU-minutes."]}}